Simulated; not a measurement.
{"formula": "Zn3(PO4)2", "space_group": "C2/c", "property": "electronic permittivity and Born charges", "method": {"name": "HSE06 perturbation theory, with the ions held, on the structure from r²SCAN", "program": "dft", "known_error": "In our tests of HSE06 on 19 crystals without moments, the electronic permittivity was typically 2% from the measured one, and at worst 35% too low."}, "notes": ["The indices and the reflectance, at normal incidence, hold well below the gap and above the vibrations, and the polarisability is by Clausius and Mossotti's relation. A single permittivity is a mean over directions, and the single index and the reflectance follow from the mean electronic permittivity. The principal indices are listed lowest first, and the birefringence is their spread.", "Tensors have x along a and y in the plane of a and b, and a Born tensor is that of the atom at its site's listed position, with a row for each direction of the field. An element's sites are numbered in the structure's order.", "The structure's stability wasn't tested in HSE06.", "The remaining notes are on the crystal's structure and ground state.", "The gap in r²SCAN is typically 20 to 30% too narrow, by our tests."], "structure": {"cell": {"a": 8.192, "b": 5.647, "c": 14.971, "beta": 105.07}, "sites": [["Zn", "4e", 0, 0.2479, 0.25], ["Zn", "8f", 0.2323, 0.4456, 0.9323], ["P", "8f", 0.1597, 0.4296, 0.6286], ["O", "8f", 0.0074, 0.4702, 0.3542], ["O", "8f", 0.1191, 0.1942, 0.5779], ["O", "8f", 0.209, 0.0813, 0.2789], ["O", "8f", 0.2173, 0.3931, 0.0629]], "relaxed_in": "r²SCAN", "starting_structure": "a measured one from the Crystallography Open Database"}, "values": {"electronic_permittivity": 2.6, "refractive_index": 1.61, "principal_refractive_indices": [1.603, 1.614, 1.623], "birefringence": 0.02, "reflectance_below_the_gap": 0.055, "electronic_polarisability_Å3_per_formula_unit": 13.9, "electronic_permittivity_tensor": [[2.59, 0, 0.02], [0, 2.64, 0], [0.02, 0, 2.58]], "born_charges_e": [{"site": "Zn1", "mean": 2.15, "tensor": [[2.29, 0, -0.09], [0, 2.03, 0], [0.31, 0, 2.13]]}, {"site": "Zn2", "mean": 2.18, "tensor": [[2.08, -0.05, 0.12], [0.14, 2.36, -0.08], [-0.04, -0.2, 2.08]]}, {"site": "P", "mean": 3.5, "tensor": [[3.51, -0.32, -0.07], [-0.01, 3.49, -0.37], [-0.14, -0.2, 3.5]]}, {"site": "O1", "mean": -1.77, "tensor": [[-2.5, 0.51, 0.07], [0.45, -1.35, -0.29], [0.07, -0.4, -1.48]]}, {"site": "O2", "mean": -1.6, "tensor": [[-1.26, 0.36, 0.05], [0.21, -2.27, -0.45], [0.02, -0.42, -1.27]]}, {"site": "O3", "mean": -1.6, "tensor": [[-1.66, 0.3, -0.57], [0.39, -1.2, 0.3], [-0.59, 0.17, -1.94]]}, {"site": "O4", "mean": -1.77, "tensor": [[-1.33, 0.5, 0.43], [0.5, -2.06, -0.56], [0.52, -0.5, -1.94]]}]}, "ground_state": {"method": "r²SCAN", "program": "dft", "energy_above_hull_meV_per_atom": 0, "magnetic_order": "none"}, "run_times": {"this_property": ["HSE06 single point (26 atoms, 9 k-points): 12 s on 16 vCPUs (AMD EPYC).", "HSE06 DFPT permittivity and Born charges with their ground state (26 atoms, 9 k-points): 4.3 min on 16 vCPUs (AMD EPYC).", "Together these used 73 vCPU-minutes."]}}